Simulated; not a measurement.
{"formula": "Cs6HBr5", "space_group": "C2/m", "property": "Bader charges", "method": {"name": "r²SCAN+rVV10, with Bader's analysis of the density", "program": "our DFT code", "known_error": "In our tests on over 100 crystals, our DFT code's and VASP's mean charges of an element differed by 0.01 e in the median, and by about 0.3 e at most, in perchlorates, where our DFT code's match a calculation with all the electrons."}, "notes": ["A Bader charge is not an oxidation state: in a salt it's usually smaller, and in an alloy it also counts how the atoms share the space.", "Our own script averages the atoms' charges, and gives any maximum of the density on a bond between two like atoms of a non-metal or metalloid to those atoms.", "The remaining notes are on the crystal's structure and ground state.", "The gap in r²SCAN+rVV10 is typically 20 to 30% too narrow, by our tests."], "values": {"mean_charges_e": {"Cs": 0.82, "H": -0.78, "Br": -0.83}, "mean_basin_volumes_Å3": {"Cs": 41.7, "H": 26.0, "Br": 48.0}}, "structure": {"cell": {"a": 8.706, "b": 15.068, "c": 8.694, "beta": 109.62}, "sites": [["Cs", "4i", 0.2323, 0, 0.7574], ["Cs", "8j", 0.2357, 0.1572, 0.2377], ["H", "2a", 0, 0, 0], ["Br", "2d", 0, 0.5, 0.5], ["Br", "4g", 0, 0.3353, 0], ["Br", "4h", 0, 0.1743, 0.5]], "relaxed_in": "r²SCAN+rVV10", "starting_structure": "a calculated one from the Alexandria database"}, "ground_state": {"method": "r²SCAN+rVV10", "program": "our DFT code", "energy_above_hull_meV_per_atom": 49, "magnetic_order": "none"}, "notes_on_the_results": {"notes": ["The basins leave out 4% of the cell, where the density is under 0.001 electrons per bohr³."]}, "run_times": {"this_property": ["Our DFT code, r²SCAN+rVV10 single point with Bader charges (12 atoms, 80 k-points): 15 s on 16 vCPUs (Intel Xeon)."]}}